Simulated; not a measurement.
{"formula": "SrAgScTe3", "space_group": "Pnma", "property": "electric field gradients and quadrupole couplings", "method": {"name": "r²SCAN+rVV10", "program": "dft", "known_error": "In our tests on 74 crystals, 83 quadrupole couplings of various elements lay typically 10% from the measured ones, and within 25% four times in five, though small ones can be far off."}, "notes": ["The gradients are for atoms at rest. Vzz is the tensor's principal value of largest size. A coupling is the size of eQVzz/h, for the isotope's tabulated quadrupole moment Q (Stone, IAEA, INDC(NDS)-0833, 2021). A site's number counts its element's sites in the structure's order.", "Spin–orbit coupling is left out, which can move the gradients at and beside Te. In our tests it moved some heavy elements' by next to nothing, and Bi's in Bi₂Se₃ by over half.", "The remaining notes are on the crystal's structure and ground state.", "r²SCAN+rVV10 puts Cu's and Ag's filled d levels too high, so such a compound's gap is typically 0.6 to 1.1 eV too narrow, and can close.", "With spin–orbit coupling a gap in r²SCAN+rVV10 is usually too narrow, so it needn't be nearer the real one than the gap without."], "caution": "Some of these results are doubtful; see the notes after them.", "structure": {"cell": {"a": 14.368, "b": 4.301, "c": 11.276}, "sites": [["Ag", "4c", 0.0075, 0.25, 0.0859], ["Sr", "4c", 0.2756, 0.25, 0.5511], ["Sc", "4c", 0.4871, 0.25, 0.8296], ["Te", "4c", 0.1172, 0.25, 0.8683], ["Te", "4c", 0.1451, 0.25, 0.2616], ["Te", "4c", 0.3987, 0.25, 0.0643]], "relaxed_in": "r²SCAN+rVV10", "starting_structure": "a calculated one from the Open Quantum Materials Database"}, "values": {"sites": {"Ag": {"Vzz_1e21_V_per_m2": 1.02, "asymmetry": 0.08}, "Sr": {"Vzz_1e21_V_per_m2": 2.46, "asymmetry": 0.81, "isotope": "87Sr", "quadrupole_coupling_size_MHz": 18.2, "highest_NQR_line_MHz": 2.86}, "Sc": {"Vzz_1e21_V_per_m2": -1.2, "asymmetry": 0.27, "Vzz_axis": "at 15° to its shortest bond (to Te)", "isotope": "45Sc", "quadrupole_coupling_size_MHz": 6.39, "highest_NQR_line_MHz": 1.36}, "Te1": {"Vzz_1e21_V_per_m2": 19.5, "asymmetry": 0.36}, "Te2": {"Vzz_1e21_V_per_m2": 13.0, "asymmetry": 0.49}, "Te3": {"Vzz_1e21_V_per_m2": -3.86, "asymmetry": 0.82}}}, "ground_state": {"method": "r²SCAN+rVV10", "program": "dft", "energy_above_hull_meV_per_atom": 0, "magnetic_order": "none"}, "notes_on_the_results": {"notes": ["Where the asymmetry is near 1, Vzz's sign and axis say little.", "The remaining notes are on the crystal's structure and ground state.", "The ground state's band edges weren't searched for again with spin–orbit coupling, so its gap with that may be too wide."]}, "run_times": {"this_property": ["r²SCAN+rVV10 single point with electric field gradients (24 atoms, 56 k-points): 25 s on 16 vCPUs (AMD EPYC)."]}}